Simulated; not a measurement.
{"fragment": "Ir(cod)Cp", "formula": "IrC13H17", "covered_by": "CO*, 14 in the cell, or 7.7 a nm²", "abbreviations": {"cod": "1,5-cyclooctadiene, C8H12", "Cp": "cyclopentadienyl, C5H5"}, "face": "Ir(211)", "about": "Part of a network of reactions for the thermal atomic layer deposition of Ir on itself. The slab was cut from the crystal at rev-vdW-DF2's lattice (a = 3.859 Å), and is 8.5 Å thick, with its lowest 50% of atoms held. It has (111) terraces three atoms wide, between (100) steps. In rev-vdW-DF2's tests of this slab with Cl, CO and an adatom, a finer k-mesh than the energies' moved an energy of adsorption by up to 0.008 eV (0.4%), a wider cell (where the site was the same) by 0.009 eV (0.5%), and more held layers by 0.02 eV (1.2%), where the percentages are of those energies' mean size.", "method": "Plane-wave PAW DFT in our DFT code. rev-vdW-DF2 made the structures and vibrations, from starts that learned potentials proposed, and r²SCAN+rVV10, optB88-vdW and RPBE are single points on those structures. optB88-vdW is close kin to rev-vdW-DF2, so their agreement shows little. RPBE has no dispersion, so it binds large fragments too weakly, to the slab and to each other. A star marks what is adsorbed. Energies are electronic, with no zero-point energy unless they say so. PET-MAD ran with D3 dispersion. The slab is Ir120, with its lowest 60 atoms held, in a cell of 1.82 nm² by 30 Å, with a dipole correction. Its k-mesh is 2×2 shifted for structures and 2×2 shifted for energies, which are extrapolated from a Gaussian smearing of 0.2 eV. Each energy had a search for lower electronic states. rev-vdW-DF2's also tested for a magnet, and the other methods have spin only where it found one. In a bond or a structure the slab's atoms are marked (s) and the layer's (l), and z is from the slab's highest atom under the layer alone. Atoms count as bonded within 1.22 times the sum of their covalent radii plus 0.1 Å, and hollows of different stacking aren't told apart. Wavenumbers are with the slab held still, so by the reduced mass the stretch of a bond to one of its atoms is too low, by up to about half where that atom is much the lighter. The layer is held still too, so the stretch of a heavy atom's bond to one of its light atoms can be several times too low. The layer's copies are spectators, and whatever the equation names is added to them. Every structure has that same count, which stay whole on the slab but are arranged anew, and its energy is taken against the layer alone, as its own search arranged it, which needn't be the lowest way. What is added can squeeze the spectators into the rest of a small cell, which can cost more than on a wide face at this coverage. Only a metal atom that is added, bare or in a complex, may bond to spectators, and not if one of its ligands is their like. Any other bond to one counts as another species, and so as another step. Whether such a layer would form, or last at a process's temperature, isn't tested here.", "the_layer_alone_in_rev-vdW-DF2": {"copies_by_their_bonds": {"C to 1 Ir": 14}}, "known_errors": ["Against 9 binding energies of H, O and small molecules on Ru, Rh and Ir, derived from measurements, the mean absolute error was 0.33 eV (29% of the mean size) in rev-vdW-DF2, 0.49 (43%) in r²SCAN+rVV10, 0.33 (29%) in optB88-vdW and 0.29 (25%) in RPBE. In rev-vdW-DF2, all of them were too strong. RPBE's error is mostly that of NH₃ and two alkanes, which it binds too weakly or not at all. In rev-vdW-DF2, 7 differences between them of over 0.2 eV (0.61 on average) were 25% off, and 100% had the right sign. So rev-vdW-DF2 missed our pass mark (0.2 eV and 25%, with differences under 50% off and 85% right in sign). Trends between faces are barely tested. No measured case had a halogen, a precursor or a large ligand, or was on Mo or a compound.", "In all 26 whole reactions that were checked against tabulated enthalpies (of metal halides, carbonyls and RuO₄), all four methods put the way from the gaseous precursor to the film too far uphill, by a mean 1.6 to 1.9 eV a molecule (47% to 57% of the mean size). Their spread doesn't show this error, and how it's shared among the steps is unknown.", "That check is of clean faces. Among spectators only two values were checked, water's binding among O on Ru and CO's barrier to burning among O on Rh (with 0.44 of a layer, against the measured 0.5), and the mean absolute error was 0.18 eV (20% of the mean size) in rev-vdW-DF2, 0.33 (37%) in r²SCAN+rVV10, 0.18 (21%) in optB88-vdW and 0.27 (30%) in RPBE. These are too few for a pass.", "A lower arrangement may exist. A fragment that is no step's reactant has seldom had such a start.", "Of 161 random states and tops on covered faces, a search twice as long from another seed found one lower by over 0.1 eV for 29 (18%), by 1.12 eV at most, and only a higher one for 25. It found one for 1 of the 2 that had none.", "In 14 random cases with no spin in the narrower cells, VASP's r²SCAN+rVV10 gave the saddles' heights over their two ends within 0.008 eV of this program's on average (1.0% of their mean size), and 0.04 eV at worst."], "search": "The learned potential PET-MAD relaxed 56 starts, and then 48 changes to the lowest. The starts brought the free molecule down onto the layer or into a hole in it, or took its poses from the clean face, so a lower form may lie behind a barrier. One more had DFT's state on the clean face, held while the spectators settled. Another learned potential relaxed the lowest again. DFT relaxed 6 of the proposed structures.", "reaction": "Ir(cod)Cp(g) → Ir(cod)(Cp)*", "its_energy_eV": {"covered": {"rev-vdW-DF2": -1.68, "r²SCAN+rVV10": -2.08, "optB88-vdW": -1.82, "RPBE": 0.73, "range": "2.81 eV, 178% of their mean size (0.40 eV without RPBE)", "signs": "differ, but only by RPBE's"}, "clean": {"rev-vdW-DF2": -4.24, "r²SCAN+rVV10": -4.94, "optB88-vdW": -4.05, "RPBE": -0.86}}, "rise_from_the_clean_face_eV": {"rev-vdW-DF2": 2.56, "r²SCAN+rVV10": 2.87, "optB88-vdW": 2.23, "RPBE": 1.59, "range": "1.28 eV, 55% of their mean size (0.64 eV without RPBE)", "signs": "agree"}, "in_rev-vdW-DF2": {"bonded": "C to 1 Ir (×4)", "bonded_on_the_clean_face": "Ir to 5 Ir; C to 1 Ir (×5)", "bonds_to_the_slab_Å": {"C22–Ir(s)": [2.22], "C24–Ir(s)": [2.32], "C26–Ir(s)": [2.26], "C30–Ir(s)": [2.28]}, "own_bonds_Å": {"Ir1–C2": 2.11, "Ir1–C4": 2.12, "C2–C4": 1.44, "C4–C6": 1.52, "C6–C9": 1.54, "Ir1–C12": 2.15, "C9–C12": 1.51, "Ir1–C14": 2.15, "C12–C14": 1.43, "C14–C16": 1.52, "C2–C19": 1.51, "C16–C19": 1.54, "Ir1–C22": 2.45, "Ir1–C24": 2.34, "C22–C24": 1.48, "Ir1–C26": 2.34, "C24–C26": 1.48, "Ir1–C28": 2.16, "C26–C28": 1.46, "Ir1–C30": 2.39, "C22–C30": 1.47, "C28–C30": 1.45}, "bader_charge_e": 0.38, "bader_charges_e": {"Ir1": 0.52, "C2": -0.07, "C4": -0.08, "C6": 0.05, "C9": 0.06, "C12": -0.08, "C14": -0.09, "C16": 0.05, "C19": 0.06, "C22": -0.14, "C24": -0.19, "C26": -0.14, "C28": -0.11, "C30": -0.12}, "work_function_eV": {"the_layer_alone": 6.36, "with_it": 5.21}, "wavenumbers_cm-1": "24 34 47 61 69 81 165 173 190 202 220 246 252 280 299 315 341 383 398 462 472 490 509 521 578 676 683 746 761 773 788 791 799 814 818 822 837 860 871 881 896 932 955 961 965 986 989 993 996 1032 1051 1059 1072 1144 1155 1166 1196 1213 1218 1227 1242 1263 1282 1286 1314 1318 1330 1332 1346 1350 1404 1420 1430 1438 1441 1467 2911 2912 2957 2964 2968 2969 2992 2998 3003 3012 3023 3028 3099 3113 3132 3145 3164", "to_the_nearest_spectators_Å": ["H27–O(l) 2.42", "H27–C(l) 2.46", "H31–C(l) 2.46"], "structure_Å": "Ir1 0.00 0.00 3.88; C2 1.81 0.10 4.96; H3 2.66 0.07 4.27; C4 1.12 1.36 5.07; H5 1.48 2.16 4.42; C6 0.41 1.83 6.33; H7 0.51 2.92 6.42; H8 0.91 1.40 7.21; C9 -1.09 1.46 6.31; H10 -1.48 1.37 7.34; H11 -1.66 2.27 5.83; C12 -1.37 0.19 5.53; H13 -2.39 0.11 5.16; C14 -0.63 -1.02 5.67; H15 -1.14 -1.94 5.36; C16 0.49 -1.21 6.68; H17 0.46 -2.25 7.06; H18 0.31 -0.57 7.56; C19 1.87 -0.93 6.06; H20 2.27 -1.86 5.62; H21 2.60 -0.62 6.84; C22 -1.57 0.52 2.07; H23 -2.44 0.97 2.54; C24 -1.27 -0.93 2.16; H25 -1.94 -1.68 2.57; C26 0.16 -1.12 1.84; H27 0.72 -2.03 2.06; C28 0.77 0.20 1.88; H29 1.82 0.42 1.66; C30 -0.28 1.20 1.83; H31 -0.08 2.25 2.00; Ir(s) -1.52 1.08 -0.07; Ir(s) -0.97 -1.58 -0.05; O(l) 3.12 -1.85 2.32; C(l) -0.57 -4.10 1.82; C(l) -2.12 3.62 1.81"}, "notes": ["Ir(cod)(Cp)* is bound differently on the clean face (Ir to 5 Ir; C to 1 Ir (×5)), so the two faces' values are of unlike states."], "doubts": ["Some of these results are doubtful; see the notes after them."], "notes_on_the_results": {"doubts": ["Ir(cod)(Cp)* on the clean face has a ring that lies on the slab, and holds its Ir by only one carbon, so it's well on the way to splitting."]}, "run_times": ["a search for a fragment's layers with the learned potential PET-MAD (196 atoms): 5,091 s on 16 vCPUs (AMD EPYC).", "anneals by molecular dynamics, and relaxations with a learned potential, and not DFT (148 atoms): 40 s on one shared H100.", "relaxations with a learned potential, and not DFT, 2 runs (148 to 179 atoms): 1 s each on one shared H100.", "rev-vdW-DF2 relaxation of a slab in our DFT code, 10 runs (148 to 179 atoms): 504 to 4,718 s each on 16 vCPUs (AMD EPYC, Intel Xeon).", "rev-vdW-DF2 single point on a slab in our DFT code, with a search for lower electronic states, 4 runs (148 to 179 atoms): 193 to 2,268 s each on 16 vCPUs (AMD EPYC, Intel Xeon).", "a search for a fragment's poses with the learned potential PET-MAD (151 atoms): 768 s on 16 vCPUs (AMD EPYC).", "a search for a fragment's poses among spectators with the learned potential PET-MAD (179 atoms): 955 s on 16 vCPUs (Intel Xeon).", "a search for spectators' places around a held fragment with the learned potential PET-MAD (179 atoms): 387 s on 16 vCPUs (Intel Xeon).", "r²SCAN+rVV10 single point on a slab in our DFT code, with a search for lower electronic states, 2 runs (148 to 179 atoms): 445 to 937 s each on 16 vCPUs (AMD EPYC, Intel Xeon).", "optB88-vdW single point on a slab in our DFT code, with a search for lower electronic states, 2 runs (148 to 179 atoms): 264 to 286 s each on 16 vCPUs (Intel Xeon).", "RPBE single point on a slab in our DFT code, with a search for lower electronic states, 2 runs (148 to 179 atoms): 79 to 254 s each on 16 vCPUs (AMD EPYC, Intel Xeon).", "rev-vdW-DF2 force constants of an adsorbate by finite differences in our DFT code, 6 runs (179 atoms): 1,552 to 3,751 s each on 16 vCPUs (AMD EPYC, Intel Xeon)."]}